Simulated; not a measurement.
{"formula": "YCr2MoO6", "space_group": "R3", "property": "magnetic ground state among collinear orders", "method": {"name": "r²SCAN+U (U = 1 eV on Cr and 2.7 eV on Mo)", "program": "our DFT code", "known_error": "On oxides and halides with a U in our tests, it told rightly whether a magnet has a net moment or is an antiferromagnet in 158 of 184, missed measured ordered moments by 0.3 μB on average, and gave an order to 10 of 11 that really have none. Its competing phases and elements may have used any of our builds. Put on one zero, their energies agreed within 0.13 meV per atom in nine of ten, but about one magnetic run in fifty ended in another state."}, "notes": ["The moments are spins alone, and a site's is that within a sphere whose radius is about 0.4 of its atom's shortest bond. That holds only a third to three quarters of a 4d or 5d ion's spin.", "A label such as Cr1 counts that element's sites, in the structure's order.", "In r²SCAN+U, our DFT code puts Mo₂O₃, of which our lists have no measured sample, 0.2 eV per Mo below a mixture of Mo and MoO₂, with the metal at its fitted energy. VASP, whose U acts on other orbitals, puts it 0.1 eV above. So the energy of a reaction in which trivalent Mo changes its valence is unsure by a few tenths of an eV per Mo, which can bear on the energy above the hull.", "The gap in r²SCAN+U may be too narrow, but a U on Mo or W can also open a gap in a crystal that is really a metal."], "caution": "Some of these results are doubtful; see the notes after them.", "structure": {"cell": {"a": 5.306, "c": 13.758}, "sites": [["Y", "3a", 0, 0, 0], ["Cr", "3a", 0, 0, 0.2168], ["Cr", "3a", 0, 0, 0.7237], ["Mo", "3a", 0, 0, 0.5196], ["O", "9b", 0.0521, 0.3461, 0.7934], ["O", "9b", 0.0736, 0.7229, 0.291]], "relaxed_in": "r²SCAN+U (U = 1 eV on Cr and 2.7 eV on Mo)", "starting_structure": "a calculated one from the Alexandria database"}, "values": {"magnetic_order": "ferrimagnetic", "kind_of_order_is_decided_in_this_method": true, "net_moment_μB_per_formula_unit": 3.0, "magnetisation_T": 0.31, "site_moments_μB": {"Cr1": 2.43, "Cr2": 2.37, "Mo": -1.71}, "list_of_orders": [{"order": "the ground state's order (spins opposed in all of the Cr2–Mo pairs at 2.84 Å, all of the Cr1–Mo pairs at 3.10 Å, all of the Cr2–Mo pairs at 3.53 Å, none of the Cr1–Cr2 pairs at 3.77 Å and none at 3.90 Å)", "energy_meV_per_magnetic_atom": -38}, {"order": "spins opposed in all of the Cr2–Mo pairs at 2.84 Å, all of the Cr1–Mo pairs at 3.10 Å, none of the Cr2–Mo pairs at 3.53 Å, all of the Cr1–Cr2 pairs at 3.77 Å and none at 3.90 Å", "energy_meV_per_magnetic_atom": -31}, {"order": "spins opposed in all of the Cr2–Mo pairs at 2.84 Å, 2/3 of the Cr1–Mo pairs at 3.10 Å, 2/3 of the Cr2–Mo pairs at 3.53 Å, 2/3 of the Cr1–Cr2 pairs at 3.77 Å and 1/3 at 3.90 Å", "energy_meV_per_magnetic_atom": -29}, {"order": "spins opposed in none of the Cr2–Mo pairs at 2.84 Å, all of the Cr1–Mo pairs at 3.10 Å, none of the Cr2–Mo pairs at 3.53 Å, all of the Cr1–Cr2 pairs at 3.77 Å and all at 3.90 Å", "energy_meV_per_magnetic_atom": -22}, {"order": "parallel spins", "energy_meV_per_magnetic_atom": 0}]}, "ground_state": {"method": "r²SCAN+U", "program": "our DFT code", "energy_above_hull_meV_per_atom": 78}, "notes_on_the_results": {"notes": ["By their coarse meshes of k-points, the list's energies can be several meV off.", "Spins are opposed in all of the Cr2–Mo pairs at 2.81 Å and in all of the Cr1–Mo pairs at 3.09 Å. The pairs that O bridges at over 140° are Cr–O–Cr at 3.77 Å (141°) and 3.88 Å (147°), all parallel.", "This is the lowest state found from 17 collinear starts. The list's distances and energies, per Cr or Mo atom, are from rougher runs with fewer k-points, on the structure relaxed from parallel spins. With the two compared states relaxed and with the full k-points, this state lies 42 meV per Cr or Mo atom below parallel spins. The list leaves out further states, from −29 up."]}}